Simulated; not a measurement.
{"formula": "ZrPdZn", "space_group": "P6_3/mmc", "property": "electric field gradients and quadrupole couplings", "method": {"name": "r²SCAN", "program": "our DFT code", "known_error": "In our tests on 74 crystals, 83 quadrupole couplings of various elements lay typically 10% from the measured ones, and within 25% four times in five, though small ones can be far off."}, "notes": ["The gradients are for atoms at rest. Vzz is the tensor's principal value of largest size. A coupling is the size of eQVzz/h, for the isotope's tabulated quadrupole moment Q (Stone, IAEA, INDC(NDS)-0833, 2021).", "The gradient at Pd is what is left of large parts that cancel. In our repeats of gradients over 0.3 × 10²¹ V/m² that passed our other checks, our DFT code's and VASP's sizes differed by over a quarter at 3 of 36 sites of Pd and 12 of 55 of Pt."], "caution": "Some of these results are doubtful; see the notes after them.", "structure": {"cell": {"a": 4.527, "c": 5.621}, "sites": [["Zr", "2a", 0, 0, 0], ["Pd", "2c", "1/3", "2/3", 0.25], ["Zn", "2d", "1/3", "2/3", 0.75]], "relaxed_in": "r²SCAN", "starting_structure": "a calculated one from the Alexandria database"}, "values": {"sites": {"Zr": {"Vzz_1e21_V_per_m2": 8.3, "asymmetry": 0.0, "isotope": "91Zr", "quadrupole_coupling_size_MHz": 35.3, "highest_NQR_line_MHz": 10.6}, "Pd": {"Vzz_1e21_V_per_m2": 9.56, "asymmetry": 0.0, "isotope": "105Pd", "quadrupole_coupling_size_MHz": 153, "highest_NQR_line_MHz": 45.8}, "Zn": {"Vzz_1e21_V_per_m2": 5.85, "asymmetry": 0.0, "Vzz_axis": "along c (towards a neighbouring Pd)", "isotope": "67Zn", "quadrupole_coupling_size_MHz": 17.3, "highest_NQR_line_MHz": 5.18}}}, "ground_state": {"method": "r²SCAN", "program": "our DFT code", "energy_above_hull_meV_per_atom": 0, "magnetic_order": "none"}, "notes_on_the_results": {"notes": ["At Zr and Pd, a coarser mesh of k-points may change the gradient by up to a quarter, or by 0.04 × 10²¹ V/m² where it is small."]}, "run_times": {"this_property": ["Our DFT code, r²SCAN single point with electric field gradients, 2 runs (6 atoms): 16 s (2,352 k-points) and 25 s (4,860 k-points) on 4 vCPUs (AMD EPYC)."]}}